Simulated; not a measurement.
{"fragment": "SiH3SiH2SiH2", "formula": "Si3H7", "covered_by": "F*, 8 in the cell, or 5.1 a nm²", "face": "IrSi(011)", "about": "Part of a network of reactions for the thermal atomic layer deposition of IrSi on itself. The slab was cut from the crystal at rev-vdW-DF2's lattice (a = 5.556, b = 3.295, c = 6.265 Å), and is 7.4 Å thick, with its lowest 50% of atoms held and Si outermost. In rev-vdW-DF2 it had the lowest surface energy, by only 1 to 3%, of 38 endings of 9 low-index faces that aren't polar, each in its smallest cell, at chemical potentials midway between those of the film's equilibria with its two neighbouring solids. In rev-vdW-DF2's tests of this slab with Cl, CO and an adatom, a finer k-mesh than the energies' moved an energy of adsorption by up to 0.03 eV (1.6%), and more held layers by 0.07 eV (4.1%), where the percentages are of those energies' mean size.", "method": "Plane-wave PAW DFT in our DFT code. rev-vdW-DF2 made the structures and vibrations, from starts that learned potentials proposed, and r²SCAN+rVV10, optB88-vdW and RPBE are single points on those structures. optB88-vdW is close kin to rev-vdW-DF2, so their agreement shows little. RPBE has no dispersion, so it binds large fragments too weakly, to the slab and to each other. A star marks what is adsorbed. Energies are electronic, with no zero-point energy unless they say so. PET-MAD ran with D3 dispersion. The slab is Ir48Si48, with its lowest 48 atoms held, in a cell of 1.57 nm² by 25 Å, with a dipole correction. Its k-mesh is 2×2 shifted for structures and 2×2 shifted for energies, which are extrapolated from a Gaussian smearing of 0.2 eV. Each energy had a search for lower electronic states. rev-vdW-DF2's also tested for a magnet, and the other methods have spin only where it found one. In a bond or a structure the slab's atoms are marked (s) and the layer's (l), and z is from the slab's highest atom under the layer alone. Atoms count as bonded within 1.22 times the sum of their covalent radii plus 0.1 Å, and hollows of different stacking aren't told apart. Wavenumbers are with the slab held still, so by the reduced mass the stretch of a bond to one of its atoms is too low, by up to about half where that atom is much the lighter. The layer is held still too, so the stretch of a heavy atom's bond to one of its light atoms can be several times too low. The layer's copies are spectators, and whatever the equation names is added to them. Every structure has that same count, which stay whole on the slab but are arranged anew, and its energy is taken against the layer alone, as its own search arranged it, which needn't be the lowest way. What is added can squeeze the spectators into the rest of a small cell, which can cost more than on a wide face at this coverage. Only a metal atom that is added, bare or in a complex, may bond to spectators, and not if one of its ligands is their like. Any other bond to one counts as another species, and so as another step. Whether such a layer would form, or last at a process's temperature, isn't tested here.", "the_layer_alone_in_rev-vdW-DF2": {"copies_by_their_bonds": {"F to 1 Si": 8}}, "known_errors": ["Against 9 binding energies of H, O and small molecules on Ru, Rh and Ir, derived from measurements, the mean absolute error was 0.33 eV (29% of the mean size) in rev-vdW-DF2, 0.49 (43%) in r²SCAN+rVV10, 0.33 (29%) in optB88-vdW and 0.29 (25%) in RPBE. In rev-vdW-DF2, all of them were too strong. RPBE's error is mostly that of NH₃ and two alkanes, which it binds too weakly or not at all. In rev-vdW-DF2, 7 differences between them of over 0.2 eV (0.61 on average) were 25% off, and 100% had the right sign. So rev-vdW-DF2 missed our pass mark (0.2 eV and 25%, with differences under 50% off and 85% right in sign). Trends between faces are barely tested. No measured case had a halogen, a precursor or a large ligand, or was on Mo or a compound.", "That check is of clean faces. Among spectators only two values were checked, water's binding among O on Ru and CO's barrier to burning among O on Rh (with 0.44 of a layer, against the measured 0.5), and the mean absolute error was 0.18 eV (20% of the mean size) in rev-vdW-DF2, 0.33 (37%) in r²SCAN+rVV10, 0.18 (21%) in optB88-vdW and 0.27 (30%) in RPBE. These are too few for a pass.", "A lower arrangement may exist. A fragment that is no step's reactant has seldom had such a start.", "Of 161 random states and tops on covered faces, a search twice as long from another seed found one lower by over 0.1 eV for 29 (18%), by 1.12 eV at most, and only a higher one for 25. It found one for 1 of the 2 that had none.", "In 14 random cases with no spin in the narrower cells, VASP's r²SCAN+rVV10 gave the saddles' heights over their two ends within 0.008 eV of this program's on average (1.0% of their mean size), and 0.04 eV at worst."], "search": "The learned potential PET-MAD relaxed 64 starts, and then 32 changes to the lowest. Some were set aside, as it broke up (15 starts); it bonded to a spectator (7 starts); a spectator rose out of contact with the slab (2 starts); one of the slab's atoms left its site (2 starts). Another learned potential relaxed the lowest again. DFT relaxed 3 of the proposed structures.", "reaction": "3 SiH4(g) → SiH3SiH2SiH2* + 2.5 H2(g)", "its_energy_eV": {"covered": {"rev-vdW-DF2": -1.59, "r²SCAN+rVV10": -1.85, "optB88-vdW": -1.45, "RPBE": -0.46, "range": "1.39 eV, 104% of their mean size (0.40 eV without RPBE)", "signs": "agree"}, "clean": {"rev-vdW-DF2": -2.2, "r²SCAN+rVV10": -2.51, "optB88-vdW": -2.0, "RPBE": -0.97}}, "rise_from_the_clean_face_eV": {"rev-vdW-DF2": 0.61, "r²SCAN+rVV10": 0.66, "optB88-vdW": 0.54, "RPBE": 0.5, "range": "0.16 eV, 28% of their mean size (0.12 eV without RPBE)", "signs": "agree"}, "in_rev-vdW-DF2": {"bonded": "Si to 2 Ir; H to 1 Ir", "bonded_on_the_clean_face": "Si to 2 Ir; Si to 1 Ir and 1 Si; H to 1 Si", "bonds_to_the_slab_Å": {"Si1–Ir(s)": [2.35, 2.56], "H3–Ir(s)": [1.63]}, "own_bonds_Å": {"Si1–H2": 1.5, "Si1–H3": 1.86, "Si1–Si4": 2.36, "Si4–H5": 1.5, "Si4–H6": 1.5, "Si4–Si7": 2.36, "Si7–H8": 1.49, "Si7–H9": 1.49, "Si7–H10": 1.49}, "bader_charge_e": 0.84, "bader_charges_e": {"Si1": 1.27, "Si4": 1.39, "Si7": 2.1}, "work_function_eV": {"the_layer_alone": 6.68, "with_it": 6.04}, "wavenumbers_cm-1": "36 54 74 81 97 135 219 267 396 406 425 457 495 509 613 626 657 744 831 838 894 912 918 1908 2121 2124 2140 2162 2179 2186", "to_the_nearest_spectators_Å": ["H3–F(l) 2.50", "Si4–F(l) 2.93", "Si1–F(l) 3.23"], "structure_Å": "Si1 0.00 0.00 1.21; H2 -0.51 -1.30 1.75; H3 1.82 -0.19 0.88; Si4 0.93 1.25 2.98; H5 1.75 2.35 2.38; H6 1.86 0.25 3.61; Si7 -0.76 1.97 4.47; H8 -2.08 1.50 3.97; H9 -0.49 1.37 5.81; H10 -0.73 3.45 4.55; Ir(s) 1.62 -0.38 -0.73; Ir(s) -1.06 0.63 -0.79; F(l) 4.21 -0.06 1.60; F(l) -0.84 3.11 1.57; F(l) 1.50 -2.83 1.65"}, "doubts": ["Some of these results are doubtful; see the notes after them."], "notes_on_the_results": {"doubts": ["In rev-vdW-DF2 1 of 4 starts of SiH3SiH2SiH2* on the clean face didn't stay as they were. The lowest of those became SiH2SiH2* + SiH3*, 0.82 eV below the given state, which may be short-lived."]}, "run_times": ["a search for a fragment's layers with the learned potential PET-MAD (120 atoms): 2,787 s on 16 vCPUs (AMD EPYC).", "anneals by molecular dynamics, and relaxations with a learned potential, and not DFT (104 atoms): 129 s on one shared H100.", "relaxations with a learned potential, and not DFT, 2 runs (104 to 114 atoms): 2 s each on one shared H100.", "rev-vdW-DF2 relaxation of a slab in our DFT code, 5 runs (104 to 114 atoms): 118 to 325 s each on 16 vCPUs (AMD EPYC, Intel Xeon).", "rev-vdW-DF2 single point on a slab in our DFT code, with a search for lower electronic states, 4 runs (104 to 114 atoms): 55 to 421 s each on 16 vCPUs (AMD EPYC, Intel Xeon).", "a search for a fragment's poses with the learned potential PET-MAD (106 atoms): 821 s on 16 vCPUs (Intel Xeon).", "a search for a fragment's poses among spectators with the learned potential PET-MAD (114 atoms): 495 s on 16 vCPUs (AMD EPYC).", "r²SCAN+rVV10 single point on a slab in our DFT code, with a search for lower electronic states, 2 runs (104 to 114 atoms): 167 to 221 s each on 16 vCPUs (AMD EPYC, Intel Xeon).", "optB88-vdW single point on a slab in our DFT code, with a search for lower electronic states, 2 runs (104 to 114 atoms): 40 to 58 s each on 16 vCPUs (AMD EPYC).", "RPBE single point on a slab in our DFT code, with a search for lower electronic states, 2 runs (104 to 114 atoms): 52 to 82 s each on 16 vCPUs (Intel Xeon).", "rev-vdW-DF2 force constants of an adsorbate by finite differences in our DFT code, 2 runs (114 atoms): 510 to 1,487 s each on 16 vCPUs (AMD EPYC, Intel Xeon)."]}